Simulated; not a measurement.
{"formula": "Y2RuZn", "space_group": "P4/mmm", "property": "plasma frequency and Fermi velocity", "method": {"name": "r²SCAN", "program": "The DFT code and BoltzTraP2 26.3.1", "known_error": "In our tests on 28 metals, its plasma frequencies missed the measured ones by 13% in the median and were mostly too high, most of all in the magnets Fe and FeSn, at 1.7 and 2.6 times the measured."}, "notes": ["BoltzTraP2 interpolated the bands from 1470 irreducible k-points. The sums over the Fermi surface are at 300 K, without spin–orbit coupling. The plasma frequency is Drude's, unscreened. All electrons are taken to have one mean free path λ, which isn't calculated. Correlations that make electrons heavier are left out."], "caution": "The crystal's structure or ground state is in some doubt; see the notes after the results.", "structure": {"cell": {"a": 3.468, "c": 7.038}, "sites": [["Y", "2g", 0, 0, 0.233], ["Ru", "1c", 0.5, 0.5, 0], ["Zn", "1d", 0.5, 0.5, 0.5]], "relaxed_in": "r²SCAN", "starting_structure": "a calculated one from the Open Quantum Materials Database"}, "values": {"plasma_frequency_eV": 5.18, "rms_fermi_velocity_1e5_m_per_s": 5.8, "resistivity_times_mean_free_path_1e-16_ohm_m2": 11.1, "lowest_plasma_frequency_eV": 5.15, "highest_plasma_frequency_eV": 5.24, "resistivity_times_mean_free_path_along_best_axis_1e-16_ohm_m2": 10.8, "resistivity_times_mean_free_path_along_worst_axis_1e-16_ohm_m2": 11.6}, "ground_state": {"method": "r²SCAN", "program": "dft", "energy_above_hull_meV_per_atom": 0, "magnetic_order": "none"}, "notes_on_the_results": {"notes": ["The plasma frequency is 5.15 eV in the ab plane and 5.24 along c, with a root mean square of 5.18. On their own k-mesh, these sums have 0.64 states per eV and atom at the Fermi level.", "The resistivity times λ is 10.8 × 10⁻¹⁶ Ω m² in the ab plane and 11.6 along c, with a harmonic mean of 11.1.", "The remaining notes are on the crystal's structure and ground state.", "Learned potentials relaxed some other structures of this formula and put them higher, and DFT didn't calculate them, so one may still be lower."]}, "run_times": {"this_property": ["r²SCAN single point with band energies, 6 runs (4 atoms, 512 k-points): from 10 s (bands at 105 k-points) to 23 s (bands at 320 k-points) on 4 vCPUs (AMD EPYC), summing to 95 s.", "r²SCAN single point with band energies (4 atoms, 512 k-points, bands at 1,470 k-points): 8 s on 16 vCPUs (AMD EPYC).", "BoltzTraP2, band interpolation and Boltzmann transport, 4 runs (4 atoms, 2 bands): from 5 s (105 irreducible k-points) to 19 s (1,470 irreducible k-points) on 4 vCPUs (Intel Xeon), summing to 38 s.", "Together these used 11 vCPU-minutes."]}}